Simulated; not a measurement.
{"formula": "CsRb3Ag2As2", "space_group": "Pm", "property": "effective masses", "method": {"name": "r²SCAN+rVV10 without spin–orbit coupling or phonons, as the bare bands' conductivity masses, averaged over each edge's carriers at 300 K", "program": "The DFT code and BoltzTraP2 26.3.1", "known_error": "We have no test on bands as narrow as its holes', whose masses depend strongly on the functional, and whose real carriers often hop as small polarons, while in our tests the electrons' masses of 12 semiconductors were 8% off HSE06's."}, "notes": ["A carrier's mass is the harmonic mean over directions.", "The distance to the next band is the least at one k-point, among the states within 0.1 eV of the edge.", "The remaining notes are on the crystal's structure and ground state.", "The gap in r²SCAN+rVV10 is typically 20 to 30% too narrow, by our tests."], "structure": {"cell": {"a": 6.518, "b": 6.178, "c": 6.8, "beta": 105.41}, "sites": [["Cs", "1a", 0, 0, 0], ["Rb", "1a", 0.3497, 0, 0.6659], ["Rb", "1b", 0.0752, 0.5, 0.3651], ["Rb", "1b", 0.7314, 0.5, 0.7003], ["Ag", "2c", 0.5421, 0.2505, 0.1853], ["As", "1a", 0.7801, 0, 0.4431], ["As", "1b", 0.3004, 0.5, 0.9299]], "relaxed_in": "r²SCAN+rVV10", "starting_structure": "a calculated one from the Open Quantum Materials Database"}, "values": {"electron_mass_mₑ": 0.4, "electron_masses_by_direction_mₑ": {"along b": 0.26, "at 10° from [10−1]": 0.48, "at 7° from [101]": 0.63}, "electron_density_of_states_mass_mₑ": 0.41, "effective_density_of_conduction_states_at_300_K_per_cm3": 6.6e+18, "conduction_bottom_at": "Γ", "distance_to_the_next_conduction_band_eV": 0.25, "hole_mass_mₑ": 3.3, "hole_masses_by_direction_mₑ": {"at 3° from the normal to the bc plane": 2.3, "at 3° from c": 3.7, "along b": 5.2}, "hole_density_of_states_mass_mₑ": 3.4, "effective_density_of_valence_states_at_300_K_per_cm3": 1.6e+20, "valence_top_at": "Γ", "distance_to_the_next_valence_band_eV": 0.31}, "ground_state": {"method": "r²SCAN+rVV10", "program": "dft", "energy_above_hull_meV_per_atom": 5, "magnetic_order": "none"}, "run_times": {"this_property": ["r²SCAN+rVV10 single point with band energies, 6 runs (8 atoms, 36 k-points): from 9 s (bands at 130 k-points) to 13 s (bands at 284 k-points) on 16 vCPUs, summing to 66 s.", "BoltzTraP2, band interpolation and Boltzmann transport (8 atoms, 6 bands, 705 irreducible k-points): 29 s on 4 vCPUs (AMD EPYC).", "Together these used 20 vCPU-minutes."]}}